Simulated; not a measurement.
{"formula": "Ca2CrF6", "space_group": "P4_2/mnm", "property": "effective masses", "method": {"name": "r²SCAN+U without spin–orbit coupling or phonons, as the bare bands' conductivity masses, averaged over each edge's carriers at 300 K", "program": "The DFT code and BoltzTraP2 26.3.1"}, "notes": ["A carrier's mass is the harmonic mean over directions.", "The distance to the next band is the least at one k-point, among the states within 0.1 eV of the edge.", "A density-of-states mass is that of one band with both spins which would hold as many carriers.", "The moments are held in their order, which a real crystal may have lost at 300 K. Another order, even of nearly the same energy, can halve or double a heavy mass.", "Values are capped at 50 mₑ. A heavier mass is only rough, and the interpolation's noise can make it far too light.", "These masses can depend strongly on the U, and with the same U two codes differed by a quarter in one of our tests. Real carriers in such a crystal may hop as small polarons, which are left out.", "The remaining notes are on the crystal's structure and ground state.", "In our tests on five chlorides and bromides, the gap in r²SCAN with a U was up to 1.5 eV too narrow. We have tested no fluoride, whose gap may be several eV too narrow.", "r²SCAN+U can choose the wrong magnetic order, or give one to a crystal that really has none."], "caution": "Some of these results are doubtful; see the notes after them.", "structure": {"cell": {"a": 4.987, "c": 10.617}, "sites": [["Ca", "4e", 0, 0, 0.3344], ["Cr", "2a", 0, 0, 0], ["F", "4f", 0.285, 0.285, 0], ["F", "8j", 0.3125, 0.3125, 0.3369]], "relaxed_in": "r²SCAN+U (U = 1 eV on Cr)", "starting_structure": "a calculated one from the Alexandria database"}, "values": {"electron_mass_mₑ": 4.4, "electron_masses_by_direction_mₑ": {"in the ab plane": 4.2, "along c": 4.9}, "electron_density_of_states_mass_mₑ": 2.3, "effective_density_of_conduction_states_at_300_K_per_cm3": 8.8e+19, "conduction_bottom_at": "Γ", "distance_to_the_next_conduction_band_of_its_spin_eV": 0.0, "distance_to_the_conduction_bottom_of_the_other_spin_eV": 0.78, "hole_mass_mₑ": "over 50", "hole_masses_by_direction_mₑ": {"in the ab plane": "over 50", "along c": "over 50"}, "hole_density_of_states_mass_mₑ": 30, "effective_density_of_valence_states_at_300_K_per_cm3": 4.1e+21, "valence_top_at": "Z", "distance_to_the_next_valence_band_of_its_spin_eV": 0.0, "distance_to_the_valence_top_of_the_other_spin_eV": "over 3"}, "ground_state": {"method": "r²SCAN+U", "program": "dft", "energy_above_hull_meV_per_atom": 98, "magnetic_order": "ferromagnetic", "kind_of_order_is_decided_in_this_method": false}, "notes_on_the_results": {"notes": ["The valence band comes within 0.02 eV of its top at Γ too.", "Holes, whose edge lies at Z: 100 mₑ in the ab plane and over 4100 along c, with a harmonic mean of 150. Their band comes within 0.02 eV of that edge at Γ, where the gap counts as direct. Their density-of-states mass, that of one band with both spins which would hold as many carriers as all their valleys do, is 30.0 mₑ. Two bands of one spin meet at the edge, to within 5 meV. The other spin's edge lies about 5.00 eV lower.", "The gap of these bands, 1.82 eV, is well under HSE06's, 3.58, but HSE06 can overstate the gaps of such compounds, so either may be the nearer.", "The remaining notes are on the crystal's structure and ground state.", "The magnetic order is undecided, since the lowest states are too close to rank with confidence.", "The gap depends on the order: in r²SCAN+U and on the same k-points, another state, with opposed spins and no net moment, has a gap that is 0.06 eV wider."], "on_the_method": {"known_error": "We have no test on magnets or on bands as narrow as its electrons' and holes', whose masses depend strongly on the functional and the U, and whose real carriers often hop as small polarons."}}, "run_times": {"this_property": ["r²SCAN+U single point with band energies, 4 runs (18 atoms, 144 k-points, spin-polarised): from 14 s (bands at 30 k-points) to 78 s (bands at 320 k-points) on 16 vCPUs (AMD EPYC), summing to 3.1 min.", "r²SCAN+U single point with band energies (18 atoms, 144 k-points, bands at 1 k-point, spin-polarised): 26 s on 4 vCPUs (AMD EPYC).", "BoltzTraP2, band interpolation and Boltzmann transport (18 atoms, 4 bands, 117 irreducible k-points): 3 s on 4 vCPUs (AMD EPYC).", "Together these used 52 vCPU-minutes."]}}